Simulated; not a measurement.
{"material": "Nb(110) on C-ended Ti₃AlC(001) (antiperovskite structure)", "family": "metal films on conducting carbides and nitrides", "design": {"metal": "Nb(110)", "substrate": "Ti3AlC(001):C"}, "interface": "Nb(110) on C-ended Ti₃AlC(001) (antiperovskite structure)", "metal_structure": "bcc", "model": "A clean film on a clean face, at 0 K. It is strained to a common cell with at least six of its atoms to a layer, and never to a smaller one or a multiple of that, even where the two lattices match, so it usually meets the face at many different sites. The work of adhesion is the work to part them, or twice the metal's surface energy if that is less. The contact angle follows from it by the Young–Dupré equation.", "method": "r²SCAN+rVV10 with PAW at 450 eV, in the DFT code. The learned potential PET-MAD searched for the face's reconstruction and the film's placing, and DFT relaxed the lowest that it found, with the ceramic's lower half held and the film's outer layers rigid. There is no dipole correction. Each material's crystal and surface energy, and an insulator's band edges, were calculated once beforehand, and aren't among this design's timed runs.", "check_against_measurements": {"summary": "The work of adhesion was compared with published wetting, mostly read at second hand (Samsonov 1980, Xiao 1996, Nicholas 1998, Frage 2002, and others). Nearly all is of liquid drops, whose works were divided by 0.78, the median ratio of the liquids' measured tensions to the calculated surface energies. Only six pairs on these crystals were scored, too few for a verdict. Changes between Ag, Cu, Co and Ni on TiN were 0.89 J/m² off, against 1.68 for predicting none. The one change of substrate was 2.7 J/m² off, against a single doubtful angle for Co on ZrN, so the least change is supported only for a change of metal. On TiN and TiC, Ag, Cu, Co and Sn came out 0.5 to 1.2 J/m² too high. Pairs that reacted in the laboratory or were disputed were left out, though some are allowed here, such as Co on TiC. The angle was not scored, and the height is unchecked. Those six are all on the rock salt structure. Two that were found later, Cu on Mo₂C and Ag on Ti₂SnC, were missed by 0.1 and 0.2 J/m². The second was calculated to wet fully, so its value is just twice silver's surface energy. The other structures are unchecked, as are films of Sb, Bi and compounds.", "properties": {"work of adhesion": {"bar": "missed, with an error in a change of 1.30 J/m² where at most 0.45 was allowed, on 4 independent changes where 8 were needed", "least_change_taken_as_resolved": "1.5 J/m²"}}}, "warnings": ["This face's ending names its highest atoms, or an ionic crystal's highest cation, which needn't make up its whole outer plane."], "work_of_adhesion_J_per_m2": 3.99, "work_to_part_J_per_m2": 3.99, "work_to_part_before_sides_relax_J_per_m2": 4.66, "work_to_part_by_PET_MAD_J_per_m2": 3.56, "given_back_as_sides_relax_J_per_m2": {"film": 0.19, "ceramic": 0.48}, "contact_angle_degrees": 53, "metal_surface_energy_J_per_m2": 2.48, "ceramic_surface_energy_mean_of_both_faces_J_per_m2": 2.25, "first_layer_above_highest_ceramic_atom_angstrom": 1.81, "first_layer_to_nearest_ceramic_atom": {"Nb–Ti": {"least_angstrom": 2.6, "mean_angstrom": 2.7, "film_atoms": 9, "film_atoms_near_the_least": 9, "near_means_within_angstrom": 0.35}, "Nb–Al": {"least_angstrom": 4.5, "mean_angstrom": 4.78, "film_atoms": 9, "film_atoms_near_the_least": 7, "near_means_within_angstrom": 0.35}, "Nb–C": {"least_angstrom": 2.19, "mean_angstrom": 2.63, "film_atoms": 9, "film_atoms_near_the_least": 5, "near_means_within_angstrom": 0.35}}, "in_the_top_angstrom_of_a_cell_of_the_bare_face": "1 C and 2 Ti", "area_angstrom2": 69.2, "film_principal_strains": [0.0308, -0.0282], "angle_as_laid_between_film_shortest_in_plane_bond_and_face_shortest_repeat_degrees": 0.0, "k_mesh": [3, 3, 1], "crystals": ["Ti₃AlC is indexed in Pm-3m, with a = 4.160 Å, as DFT relaxed it. It started from the Materials Project's entry mp-3271, which PET-MAD relaxed first."], "structure_relaxed_by_PET_MAD": {"cell_angstrom": [[8.321, 0.0, 0.0], [0.0, 8.321, 0.0], [0.0, 0.0, 26.649]], "elements": ["Ti", "Ti", "Ti", "Ti", "Al", "Al", "Al", "Al", "Ti", "Ti", "Ti", "Ti", "Ti", "Ti", "Ti", "Ti", "C", "C", "C", "C", "Ti", "Ti", "Ti", "Ti", "Al", "Al", "Al", "Al", "Ti", "Ti", "Ti", "Ti", "Ti", "Ti", "Ti", "Ti", "C", "C", "C", "C", "Nb", "Nb", "Nb", "Nb", "Nb", "Nb", "Nb", "Nb", "Nb", "Nb", "Nb", "Nb", "Nb", "Nb", "Nb", "Nb", "Nb", "Nb", "Nb", "Nb", "Nb", "Nb", "Nb", "Nb", "Nb", "Nb", "Nb", "Nb", "Nb", "Nb", "Nb", "Nb", "Nb", "Nb", "Nb", "Nb"], "positions_angstrom": [[2.08, 2.08, 5.5], [2.08, 6.24, 5.5], [6.24, 2.08, 5.5], [6.24, 6.24, 5.5], [8.321, 0.0, 5.611], [8.321, 4.16, 5.611], [4.16, 0.0, 5.611], [4.16, 4.16, 5.611], [2.08, 0.0, 7.549], [2.08, 4.16, 7.549], [6.24, 0.0, 7.549], [6.24, 4.16, 7.549], [0.0, 2.08, 7.549], [0.0, 6.24, 7.549], [4.16, 2.08, 7.549], [4.16, 6.24, 7.549], [2.08, 2.08, 7.549], [2.08, 6.24, 7.549], [6.24, 2.08, 7.549], [6.24, 6.24, 7.549], [2.124, 2.02, 9.68], [2.097, 6.293, 9.62], [6.214, 2.062, 9.638], [6.227, 6.302, 9.685], [-0.015, 0.003, 9.538], [-0.027, 4.171, 9.536], [4.186, -0.005, 9.565], [4.163, 4.148, 9.582], [2.61, -0.047, 11.776], [1.775, 4.176, 11.535], [5.845, 0.088, 11.793], [6.506, 4.202, 11.607], [8.36, 1.692, 11.674], [8.334, 6.645, 11.702], [4.16, 2.504, 11.82], [4.138, 5.842, 11.69], [2.057, 2.055, 11.983], [2.068, 6.238, 11.709], [6.3, 2.139, 11.739], [6.261, 6.344, 12.332], [10.144, 6.045, 13.877], [7.306, 5.101, 14.056], [12.728, 4.166, 14.116], [9.855, 8.83, 14.096], [7.246, 7.824, 14.068], [12.924, 6.901, 14.091], [9.965, 3.19, 14.01], [6.949, 10.628, 13.899], [12.661, 9.583, 14.22], [11.351, 5.075, 16.439], [8.59, 4.136, 16.452], [5.82, 3.207, 16.446], [11.323, 7.828, 16.481], [8.582, 6.896, 16.423], [5.823, 5.965, 16.484], [11.333, 10.63, 16.468], [8.578, 9.691, 16.403], [5.809, 8.744, 16.452], [9.961, 5.986, 18.819], [7.187, 5.061, 18.819], [12.735, 4.136, 18.819], [9.961, 8.759, 18.819], [7.187, 7.835, 18.819], [12.735, 6.91, 18.819], [9.961, 3.212, 18.819], [7.187, 10.608, 18.819], [12.735, 9.684, 18.819], [11.348, 5.061, 21.149], [8.574, 4.137, 21.149], [5.801, 3.212, 21.149], [11.348, 7.835, 21.149], [8.574, 6.91, 21.149], [5.801, 5.986, 21.149], [11.348, 10.608, 21.149], [8.574, 9.684, 21.149], [5.801, 8.759, 21.149]]}, "structure_relaxed_by_DFT": {"cell_angstrom": [[8.321, 0.0, 0.0], [0.0, 8.321, 0.0], [0.0, 0.0, 26.649]], "elements": ["Ti", "Ti", "Ti", "Ti", "Al", "Al", "Al", "Al", "Ti", "Ti", "Ti", "Ti", "Ti", "Ti", "Ti", "Ti", "C", "C", "C", "C", "Ti", "Ti", "Ti", "Ti", "Al", "Al", "Al", "Al", "Ti", "Ti", "Ti", "Ti", "Ti", "Ti", "Ti", "Ti", "C", "C", "C", "C", "Nb", "Nb", "Nb", "Nb", "Nb", "Nb", "Nb", "Nb", "Nb", "Nb", "Nb", "Nb", "Nb", "Nb", "Nb", "Nb", "Nb", "Nb", "Nb", "Nb", "Nb", "Nb", "Nb", "Nb", "Nb", "Nb", "Nb", "Nb", "Nb", "Nb", "Nb", "Nb", "Nb", "Nb", "Nb", "Nb"], "positions_angstrom": [[2.08, 2.08, 5.5], [2.08, 6.24, 5.5], [6.24, 2.08, 5.5], [6.24, 6.24, 5.5], [8.321, 0.0, 5.611], [8.321, 4.16, 5.611], [4.16, 0.0, 5.611], [4.16, 4.16, 5.611], [2.08, 0.0, 7.549], [2.08, 4.16, 7.549], [6.24, 0.0, 7.549], [6.24, 4.16, 7.549], [0.0, 2.08, 7.549], [0.0, 6.24, 7.549], [4.16, 2.08, 7.549], [4.16, 6.24, 7.549], [2.08, 2.08, 7.549], [2.08, 6.24, 7.549], [6.24, 2.08, 7.549], [6.24, 6.24, 7.549], [2.13, 2.025, 9.678], [2.108, 6.268, 9.606], [6.215, 2.057, 9.618], [6.205, 6.279, 9.698], [-0.007, 0.001, 9.514], [-0.008, 4.171, 9.532], [4.18, -0.002, 9.523], [4.167, 4.145, 9.564], [2.588, -0.075, 11.745], [1.78, 4.148, 11.569], [5.859, 0.089, 11.75], [6.508, 4.201, 11.577], [8.355, 1.685, 11.666], [8.337, 6.624, 11.655], [4.157, 2.488, 11.798], [4.148, 5.836, 11.688], [2.056, 2.017, 11.964], [2.073, 6.214, 11.688], [6.282, 2.132, 11.714], [6.277, 6.361, 12.184], [10.14, 6.05, 13.857], [7.279, 5.1, 13.974], [12.689, 4.143, 14.059], [9.855, 8.839, 14.053], [7.236, 7.816, 14.018], [12.92, 6.907, 14.018], [9.924, 3.172, 13.988], [6.918, 10.612, 13.882], [12.646, 9.562, 14.129], [11.349, 5.067, 16.367], [8.576, 4.143, 16.36], [5.802, 3.233, 16.364], [11.295, 7.826, 16.403], [8.554, 6.89, 16.357], [5.808, 5.968, 16.393], [11.331, 10.632, 16.397], [8.574, 9.705, 16.344], [5.799, 8.746, 16.377], [9.957, 5.991, 18.701], [7.183, 5.066, 18.701], [12.73, 4.142, 18.701], [9.957, 8.764, 18.701], [7.183, 7.84, 18.701], [12.73, 6.915, 18.701], [9.957, 3.217, 18.701], [7.183, 10.613, 18.701], [12.73, 9.689, 18.701], [11.344, 5.066, 21.032], [8.57, 4.142, 21.032], [5.796, 3.217, 21.032], [11.344, 7.84, 21.032], [8.57, 6.915, 21.032], [5.796, 5.991, 21.032], [11.344, 10.614, 21.032], [8.57, 9.689, 21.032], [5.796, 8.764, 21.032]]}, "notes_on_the_results": {"warnings": ["The ceramic's top, from which the height is taken, is at its highest C, and 0.32 Å above the bare face's. Of the atoms in its outer 1 Å, 2 of 4 C have risen by 0.10 to 0.32 Å, 6 of 8 Ti have risen by 0.10 to 0.25 Å and 2 of 4 C have sunk by 0.15 to 0.17 Å. The rest have kept their heights within 0.1 Å."]}, "run_times": ["search of a film's placings with PET-MAD (76 atoms): 58 s on 16 vCPUs (AMD EPYC).", "r²SCAN+rVV10 relaxation of a slab, 5 runs (36 to 76 atoms): 23 to 167 s each on 16 vCPUs (AMD EPYC, Intel Xeon)."]}